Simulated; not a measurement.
{"formula": "CoInAs", "space_group": "Pmn2_1", "property": "magnetic ground state among collinear orders", "method": {"name": "r²SCAN", "program": "dft", "known_error": "On metals of V to Ni other than oxides and halides in our tests, it told rightly whether a magnet has a net moment or is an antiferromagnet in 82 of 96, made strong magnets' net moments 14% too large on average, and gave moments to 13 of 22 that have no magnetic order. Its competing phases and elements may have used any of our builds. Put on one zero, their energies agreed within 0.13 meV per atom in nine of ten, but about one magnetic run in fifty ended in another state."}, "notes": ["r²SCAN puts the magnetic metals Cr, Fe and Co too low in energy beside many of their compounds, so one that has been made can seem unstable, most of all where that element is among its competing phases."], "values": {"magnetic_order": "none", "kind_of_order_is_decided_in_this_method": true, "net_moment_μB_per_formula_unit": 0.0}, "structure": {"cell": {"a": 3.381, "b": 5.503, "c": 6.124}, "sites": [["Co", "2a", 0, 0.1878, 0], ["In", "2a", 0, 0.5357, 0.2812], ["As", "2a", 0, 0.9621, 0.6947]], "relaxed_in": "r²SCAN", "starting_structure": "a calculated one from the Alexandria database"}, "ground_state": {"method": "r²SCAN", "program": "dft", "energy_above_hull_meV_per_atom": 206}, "notes_on_the_results": {"notes": ["No lower state came from starting with parallel or opposed spins. The first, coarse run had moments, which died in the relaxation."]}}